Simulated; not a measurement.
{"subject": "InGaZnO₄ with Sc on 11.1% of the Ga sites (1.4×10²¹ cm⁻³)", "series": ["Dopants on 11.1% of the Ga sites of InGaZnO₄ (1.4×10²¹ cm⁻³)", "Sc on Ga in InGaZnO₄"], "host": {"name": "InGaZnO₄", "space_group": "R3m", "conventional_vectors_ang": {"a": [-1.655, 2.867, 0.0], "b": [3.311, 0.0, 0.0], "c": [0.0, 0.0, -25.765]}, "about": "Its lattice was relaxed beforehand in our DFT code, with r²SCAN. It's a crystal with its Ga and Zn in separate layers. Real IGZO has those mixed, and in transistors is mostly amorphous.", "conduction_edge_at": "Γ", "valence_edge_at": "0.33 of the way from Γ to Z"}, "cell": {"about": "One neutral dopant in a periodic cell with the undoped lattice, so the dopants form an ordered array, all of them substitutional, with no pairs, clusters or compensating defects. It doesn't show whether so much can be dissolved, or how much of it would be active in a real sample. In particular, one neutral dopant can't form a negative DX centre by taking another's electron.", "formula": "Zn9In9Ga8O36Sc", "nearest_dopants_apart_ang": 9.9, "vectors_ang": [[-4.966, 8.601, 0.0], [9.932, 0.0, 0.0], [4.966, -0.956, -8.588]]}, "structure": {"method": "r²SCAN in VASP 6.6.1 (our patched build), on a k-mesh of 3×3×3, through Γ, with our own optimiser. PBEsol first relaxed 6 starts with no symmetry in a cell of 63 atoms: the dopant on its site, with its neighbours moved out or in, with a bond broken in either of two ways, and shaken. r²SCAN then relaxed the lowest few there, each with the symmetry that it nearly had, and the best once more with no symmetry and a bond stretched. A form with less symmetry is taken only if it's lower by about 0.03 eV. In r²SCAN, a dopant whose valence differs from the replaced atom's began with a moment, and unless one is given lost it, or was lower without it. A hybrid's own relaxation, which wasn't run, might trap a carrier that this leaves free.", "site": "Ga site, beside 5 O", "point_group": "m", "dopant's_move_ang": 0.03, "bonds_ang": ["O 1.999", "O 2.000", "O 2.000", "O 2.064", "O 2.078"], "the_replaced_atom's_bonds_ang": ["O 1.911", "O 1.911", "O 1.911", "O 1.954", "O 1.971"], "atoms_near_the_dopant_ang": ["Sc 0.000 0.000 0.000", "O 0.000 -1.999 0.003", "O -1.732 1.001 0.002", "O 1.732 1.001 0.002", "O 0.000 -0.001 2.064", "O 0.000 -0.001 -2.078", "Zn -1.676 0.969 -2.531", "Zn 1.676 0.969 -2.531", "Zn 0.000 -1.938 -2.539", "Ga 1.664 -2.889 0.028", "Ga -1.664 -2.889 0.028", "Ga 3.335 0.004 0.030", "Ga -3.335 0.004 0.030", "Ga -1.669 2.889 0.028", "Ga 1.669 2.889 0.028", "In -1.658 0.959 3.078", "In 1.657 0.959 3.078", "In 0.000 -1.916 3.090", "O 3.308 -1.910 0.009", "O -3.308 -1.910 0.009", "O 0.000 3.821 0.000", "O 3.315 -0.004 -1.950", "O -3.315 -0.004 -1.950", "O 1.658 -2.872 -1.948", "O -1.658 -2.872 -1.948", "O -1.658 2.876 -1.952", "O 1.658 2.876 -1.952", "O 1.654 -2.861 1.985", "O -1.654 -2.861 1.985", "O -1.647 2.869 1.982", "O 1.647 2.869 1.982", "O 3.311 0.001 1.984", "O -3.311 0.001 1.984"], "notes": ["This cell's shape keeps only a mirror of the crystal's symmetry."]}, "lattice_strain": {"method": "r²SCAN in VASP 6.6.1 (our patched build): the doped cell's stress, less the undoped cell's and corrected for the plane waves' cutoff and the forces left on its atoms, over the host's stiffness. This is the strain that would free the cell, to first order, averaged over the dopant's orientations. It includes the free carriers' own effect. The bands below are at the undoped lattice, and the gap's further change is the undoped host's under this strain, in r²SCAN.", "known_error": "Against measured lattices, for 17 dopants in Si, Ge, diamond, GaAs, GaSb and two oxides, the median error in the strain over the dopants' density was 0.25 Å³, or 9%, with every sign right, which passed our check. In those oxides, Nb's in SrTiO₃ was 1% too large, and Sn's in In₂O₃ 37% too small. It has no layered host.", "mean_linear_strain_percent": 0.283, "by_axis_percent": {"across c": 0.263, "along c": 0.324}, "linear_strain_over_the_dopants'_density_ang3": 2.08, "gap's_further_change_eV": -0.034}, "bands": {"method": "Each method is a self-consistent run in VASP 6.6.1 (our patched build) on the structure above, with a Gaussian smearing of 0.08 eV and no spin–orbit coupling. Our own script unfolds its orbitals by projecting them on the host's Bloch states. A doped cell's band edge is where most of the weight of the host's edge state has gone, so the dopant's own states may lie in the gap beyond it. Where the dopant splits degenerate states, an edge or valley is the mean of those that fold onto one k-point of the cell. Changes are from the same cell with no dopant, and an edge's own shift is against the mean potential at the cores of the host's atoms beyond the dopant's neighbours. A share on an atom is that of the weight within all the atoms' spheres. Carriers count as free where over half of their orbital (or 35%, if that gives a whole number of them) lies on the host's few states nearest the edge, or nearly all on its nearest dozen, and the edge itself holds some. Two filled orbitals that share one such state evenly count as one. The plane waves reach 430 eV, with the PAW files Ga_d_GW, In_d_GW, O_GW, Sc_sv and Zn_GW. The array folds host states near the conduction edge onto each other, and the dopant's self-consistent potential mixes them. The scattering potential is the root-mean-square matrix element between those that first become nearly level, about 1.51 eV from the edge and 0.73 Å⁻¹ apart, times the cell's volume. Where a second band is nearly level at the same wavevector, the mean includes the element with it too, which may be zero by symmetry. In the Born approximation the rate of scattering between them goes as its square. It isn't a mobility, and says nothing of scattering between other states. It's left out where the dopant mixes them strongly with further levels. Levels are from the doped cell's valence edge, and their ranges are over the k-points that were run. The dopant's own are the states with over a quarter of their weight on it, within the energies that were looked at.", "known_error": "For 11 isovalent dopants in tetrahedral hosts and In₂O₃, HSE06's change of gap, with the lattice free, always had the measured sign, and a median error of 0.02 eV, or 18% (15 to 34% in the meta-GGAs). It missed our check on the differences between one host's dopants. In our tests on F in ZnO and Al in Si, a cutoff of 620 eV with finer grids moved the meta-GGAs' change of gap, Fermi level and mass by at most 1%. For Al in 54 atoms of Si, a finer k-mesh moved HSE06's by 3%, 1% and under 1%. The array's shape matters. For 147 dopants in two shapes of cell, scaled to one concentration, r²SCAN's change of gap differed by a median of 0.012 eV (28% of it), and for one in ten by over 0.04 eV, or more than its own size. ", "HSE06, a screened hybrid": {"k_mesh": "2×2×2, shifted off Γ", "spin": "It was run without spin.", "outcome": "It gives no free carriers.", "undoped_gap_eV": 2.995, "gap_change_eV": 0.124, "conduction_edge": {"shift_eV": 0.129, "weight_kept_percent": 96, "on_the_dopant_percent": 0.9}, "valence_edge": {"shift_eV": 0.005, "weight_kept_percent": 99, "on_the_dopant_percent": 0.3}, "gap_between_the_cell's_filled_and_empty_bands_at_the_k_points_run_eV": 3.118, "conduction_band_at_the_level_that_one_electron_for_each_dopant_would_reach": {"slope_over_the_undoped_band's": 0.99, "with_only_the_seven_nearest_put_down_to_the_array": 0.99, "with_the_array's_own_slowing": 0.97, "weight_kept_percent": 97, "on_the_dopant_percent": 0.8, "mostly_in_its_shell": "s", "on_the_replaced_atom_when_undoped_percent": 1.8}, "scattering_potential_for_electrons_eV_ang3": 57.0}, "r²SCAN, a meta-GGA": {"k_mesh": "5×5×5, through Γ", "spin": "It was run without spin.", "outcome": "It gives no free carriers.", "undoped_gap_eV": 1.749, "gap_change_eV": 0.128, "conduction_edge": {"shift_eV": 0.134, "weight_kept_percent": 96, "on_the_dopant_percent": 0.9}, "valence_edge": {"shift_eV": 0.005, "weight_kept_percent": 99, "on_the_dopant_percent": 0.3}, "gap_between_the_cell's_filled_and_empty_bands_at_the_k_points_run_eV": 1.877, "conduction_band_at_the_level_that_one_electron_for_each_dopant_would_reach": {"slope_over_the_undoped_band's": 0.99, "with_only_the_seven_nearest_put_down_to_the_array": 0.98, "with_the_array's_own_slowing": 0.97, "weight_kept_percent": 97, "on_the_dopant_percent": 0.8, "mostly_in_its_shell": "s", "on_the_replaced_atom_when_undoped_percent": 1.8}, "scattering_potential_for_electrons_eV_ang3": 59.0}, "TASK, a meta-GGA made for band gaps": {"k_mesh": "5×5×5, through Γ", "spin": "It was run without spin.", "outcome": "It gives no free carriers.", "undoped_gap_eV": 2.672, "gap_change_eV": 0.134, "conduction_edge": {"shift_eV": 0.139, "weight_kept_percent": 96, "on_the_dopant_percent": 0.7}, "valence_edge": {"shift_eV": 0.006, "weight_kept_percent": 99, "on_the_dopant_percent": 0.2}, "gap_between_the_cell's_filled_and_empty_bands_at_the_k_points_run_eV": 2.805, "conduction_band_at_the_level_that_one_electron_for_each_dopant_would_reach": {"slope_over_the_undoped_band's": 0.99, "with_only_the_seven_nearest_put_down_to_the_array": 0.98, "with_the_array's_own_slowing": 0.97, "weight_kept_percent": 96, "on_the_dopant_percent": 0.8, "mostly_in_its_shell": "d", "on_the_replaced_atom_when_undoped_percent": 2.1}, "scattering_potential_for_electrons_eV_ang3": 66.0, "dopant's_own_levels": [{"shell": "d", "lies": "in the conduction band", "mean_eV": 6.0, "range_eV": [5.76, 6.28], "filled_percent": 0, "on_the_dopant_percent": 67}], "energies_looked_at_eV": [-1.2, 6.3]}, "LAK, a meta-GGA made for gaps and bonding": {"k_mesh": "5×5×5, through Γ", "spin": "It was run without spin.", "outcome": "It gives no free carriers.", "undoped_gap_eV": 1.981, "gap_change_eV": 0.124, "conduction_edge": {"shift_eV": 0.13, "weight_kept_percent": 96, "on_the_dopant_percent": 0.9}, "valence_edge": {"shift_eV": 0.005, "weight_kept_percent": 99, "on_the_dopant_percent": 0.3}, "gap_between_the_cell's_filled_and_empty_bands_at_the_k_points_run_eV": 2.105, "conduction_band_at_the_level_that_one_electron_for_each_dopant_would_reach": {"slope_over_the_undoped_band's": 0.99, "with_only_the_seven_nearest_put_down_to_the_array": 0.98, "with_the_array's_own_slowing": 0.97, "weight_kept_percent": 97, "on_the_dopant_percent": 0.8, "mostly_in_its_shell": "s", "on_the_replaced_atom_when_undoped_percent": 1.9}, "scattering_potential_for_electrons_eV_ang3": 57.0, "dopant's_own_levels": [{"shell": "d", "lies": "in the conduction band", "mean_eV": 5.54, "range_eV": [5.19, 6.17], "filled_percent": 0, "on_the_dopant_percent": 60}], "energies_looked_at_eV": [-1.2, 5.6]}, "agreement": "The methods agree on the number of free carriers. At the undoped lattice the gap widens in HSE06, r²SCAN, TASK and LAK."}, "run_times": ["PBEsol relaxation of a doped cell in VASP, 6 runs (63 atoms): 266 to 818 s each on 8 vCPUs (AMD EPYC, Intel Xeon).", "r²SCAN relaxation of a doped cell in VASP, 2 runs (63 atoms): 2,242 to 3,095 s each on 32 vCPUs (AMD EPYC, Intel Xeon).", "r²SCAN stress of the doped cell in VASP (63 atoms): 3,699 s on 32 vCPUs (Intel Xeon).", "r²SCAN stress of the undoped cell in VASP (63 atoms): 3,792 s on 32 vCPUs (AMD EPYC).", "r²SCAN bands of the doped cell in VASP (63 atoms): 2,273 s on 32 vCPUs (Intel Xeon).", "r²SCAN bands of the undoped cell in VASP (63 atoms): 2,263 s on 32 vCPUs (AMD EPYC).", "TASK bands of the doped cell in VASP (63 atoms): 3,393 s on 32 vCPUs (AMD EPYC).", "TASK bands of the undoped cell in VASP (63 atoms): 4,301 s on 32 vCPUs (AMD EPYC).", "LAK bands of the doped cell in VASP (63 atoms): 1,843 s on 32 vCPUs (Intel Xeon).", "LAK bands of the undoped cell in VASP (63 atoms): 1,437 s on 32 vCPUs (Intel Xeon).", "HSE06 bands of the doped cell in VASP (63 atoms): 11,297 s on 32 vCPUs (AMD EPYC).", "HSE06 bands of the undoped cell in VASP (63 atoms): 5,249 s on 32 vCPUs (AMD EPYC)."]}